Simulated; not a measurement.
{"property": "core-level binding energies and their shifts (XPS)", "surface": "zinc-blende ZnS(110), with one H₂S for each top Zn, a third of them split into SH and H", "species": "HCl (hydrogen chloride), after a reaction on the surface. It is split into Cl (bonded to the surface's Zn) and H (bonded to the surface's S). H2S came loose from the slab. Within the adsorbate 1 Cl–H bond opened. Within the slab 1 S–Zn bond opened.", "structure_from": "r²SCAN+rVV10 in our DFT code relaxed it, after a search with a learned potential. That search was for the whole adsorbate and met this product on the way, so other products may lie lower, and the barrier to it wasn't calculated. In that functional it lies at -0.56 eV from the clean slab and the free adsorbate.", "series": ["Core levels of the products of the adsorption of the hydrides of Si, P, S and Cl on zinc-blende ZnS(110), with one H₂S for each top Zn, a third of them split into SH and H, changing the element", "Core levels of the products of the adsorption of the hydrogen halides on zinc-blende ZnS(110), with one H₂S for each top Zn, a third of them split into SH and H, changing the halogen"], "slab": "The slab was cut from the bulk crystal, with 5 atomic layers and a bare, relaxed back. The lowest 2 are held. The top's arrangement is the lowest in DFT of several that annealing with the learned potential PET-MAD-S proposed. Here its cell has 30 Zn, 36 S, 13 H and Cl in all, on 1.22 nm², which makes 0.82 of the added species per nm². Its whole H₂S molecules would probably leave at the temperatures of deposition. The clean face is metastable, as a rearranged form of a slab of 78 atoms lies about 0.1 eV lower in r²SCAN+rVV10.", "definition": "A binding energy is the energy that takes one electron out of that atom's core shell, with the other electrons relaxed and the nuclei held, as in the main line of an X-ray photoelectron spectrum (XPS). It counts from the clean face's vacuum level, with the substrate's own lines held where they are on the clean face, as spectra are aligned in practice. A measured spectrum counts from the sample's Fermi level, and so lies several eV lower, so it's the distances between the lines here, the substrate's included, that compare with one. A shift is this line less the other, so that a positive one is a higher binding energy. Its initial-state part is the change in the depth of the shell's Kohn–Sham level without a hole, and its final-state part is the rest, which is negative where the hole is better screened. Satellites, multiplets and vibrations are left out.", "method": "Plane-wave PAW DFT in VASP 6.6.1, in r²SCAN, HSE06 and PBEsol, all on that one structure, with a cutoff of 450 eV, real-space projectors, Gaussian smearing of 0.05 eV, a shifted 2×2 mesh, and the Coulomb kernel cut off across the vacuum. The PAW files are Zn, S_GW, H and Cl_GW. Each energy is the difference of two self-consistent total energies, with and without the hole (ΔSCF). The hole is spherical and has no spin, and the rest of the core is frozen. The runs have no spin. The electron leaves the slab. Our own classical correction turns the thin slab, with a hole in every cell, into a thick solid with one hole. It treats the hole as a charge in a layered dielectric (after Komsa and Pasquarello, Phys. Rev. Lett. 110, 095505, 2013), whose permittivity is the slab's own answer to a field in r²SCAN. With a hole the bands' fillings are held, with few or no empty bands, so VASP's warnings of too few bands and of their order are expected. The energy is minimised until a step gains under 3 meV, or for at most 16 steps (twice, if those still gain over 30), in PBEsol from the ground state's orbitals, and then in each other functional from the last one's. That aims at the state which grows out of the ground state, though where the hole pulls an empty level down, electrons can drift into it. HSE06 took one point of that mesh, plus r²SCAN's change from there to the whole mesh. Charges are Bader's, from critic2, and count the hole's own. They're only a rough guide to a shift, since a hole makes its atom's basin swell, and the border between two atoms of one element moves easily. So a species' gain of Bader electrons overstates what the hole draws from the slab, most of all where its atom is bonded to the surface. A bond here is a distance within about 0.4 Å of the sum of two covalent radii.", "scale": "The calculation gives only differences, so each functional is made to match one measured line of each element, which no shift depends on: Cl 2p3/2 at 207.39 eV in HCl gas (as given by Beach, 1985); Zn 2p3/2 at 1021.8 eV from the Fermi level in zinc (as given by the X-Ray Data Booklet), with HSE06 made to match r²SCAN on ZnMe2 gas instead; S 2p3/2 at 170.2 eV in H2S gas (as given by Jolly, 1980). ", "known_errors": "Our lab check was on bare and ended faces of Si, Ge, diamond and SiC, small organic molecules on Si and Ge, and bare III–V faces. r²SCAN missed 31 measured shifts between two lines of one element in one sample by 0.12 eV on average, or 25% of their mean size (HSE06 by 0.12 eV and PBEsol by 0.14 eV), and by 0.6 at most, and had the right sign in 24 of the 25 of 0.2 eV or more. It missed 6 distances between lines of unlike elements by 0.17 eV on average, or 0.06% (HSE06 by 0.16 eV and PBEsol by 0.24 eV), and by 0.3 at most. In a change of those from one species or surface to another it missed by 0.23 eV, or 25% of the changes' mean size. That met our own marks. It had no case like this one, with such a species on this sort of substrate, so these values' errors may be larger. The scale of Zn is set in a metallic crystal, and carries over to other materials less well. On such scales r²SCAN's binding energies of gases were off from measurements by -0.1 to +0.1 eV for Sn, -1.2 to -0.3 eV for Ti, -1.1 to -0.3 eV for Cr, +0.3 to +0.4 eV for Fe and +0.2 to +0.9 eV for Co (at most 0.3%), and no other element was tested. A distance between such a line and another element's has that error too, and shifts between like compounds should be surer. On the molecules by which we chose the PAW files, r²SCAN's shifts differed on average from those of all-electron PySCF, whose whole core relaxes, by 0.09 eV for Cl (3%; 7 molecules; 0.03 eV in the final-state part alone), 0.14 eV for Zn (6%; 3 molecules; 0.29 eV in the final-state part alone) and 0.29 eV for S (6%; 6 molecules; 0.05 eV in the final-state part alone). In tests on a few insulators and semiconductors, a line moved by 0.03 eV on average and 0.16 at most with the holes twice as far apart, at the same coverage (21 holes, in PBEsol); by 0.03 eV on average and 0.10 at most with a thicker slab (9 holes, in PBEsol); by 0.01 eV on average and 0.08 at most with a finer k-mesh (15 holes, in PBEsol); by 0.03 eV on average and 0.13 at most with a cutoff of 600 eV and exact projectors (9 holes, in r²SCAN). Between our thin slabs of one compound, the distance of the substrate's own lines from each other varies by up to about 0.4 eV (0.7 in SrTiO₃). No shift of a surface species from a free molecule was checked against measurements, and such a one also has the error of the face's vacuum level. The lines are for this coverage, and include the field of the species in the other cells. In three PBEsol tests outside metals, a quarter of the coverage moved a line by 0.14 to 0.37 eV, or 14 to 27% of the species' change to the vacuum level. A line also depends on its structure: bonds 0.02 Å shorter moved one molecule's Hf 4f by 0.22 eV.", "substrate": {"about": "Its own lines are of a hole on one atom near the clean slab's middle, which is only 6 Å under its outermost atoms, moved by their initial-state shifts to the mean of that element's atoms there.", "binding_energy_eV": {"Zn 2p3/2": {"r²SCAN": 1026.57, "HSE06": 1026.63, "PBEsol": 1026.46}, "S 2p3/2": {"r²SCAN": 166.37, "HSE06": 166.36, "PBEsol": 166.47}}, "electronic_permittivity_in_the_slab's_middle_in_r²SCAN": 5.5, "change_of_the_vacuum_level_from_the_clean_face's_in_r²SCAN_eV": 0.15}, "lines": [{"line": "Cl 2p3/2", "atom": "Cl1", "which_is": "Cl, bonded to Zn of the surface", "atoms_like_it_with_itself": 1, "bond_lengths_ang": {"surface Zn": [2.31]}, "hydrogen_bonds": ["accepted from S, 2.51 Å from the H", "accepted from S, 2.11 Å from the H"], "height_over_the_clean_face's_outermost_heavy_atom_ang": -0.2, "binding_energy_eV": {"r²SCAN": 202.85, "HSE06": 202.8, "PBEsol": 202.91}, "shifts": [{"from": "free HCl's Cl bonded to H", "eV": {"r²SCAN": -4.54, "HSE06": -4.59, "PBEsol": -4.48}, "initial-state_part_in_r²SCAN_eV": -1.49, "final-state_part_in_r²SCAN_eV": -3.05}], "in_r²SCAN": {"bader_charge_without_and_with_the_hole_e": [-0.67, 0.03], "species'_gain_of_bader_electrons_with_the_hole": 0.31, "correction_for_the_hole's_images_already_included_eV": 2.61}}, {"line": "Zn 2p3/2", "atom": "Zn2", "which_is": "surface Zn bonded to 3 S, and to Cl of the species", "atoms_like_it_with_itself": 1, "bond_lengths_ang": {"S": [2.3, 2.34, 2.37], "species Cl": [2.31]}, "height_over_the_clean_face's_outermost_heavy_atom_ang": -2.0, "binding_energy_eV": {"r²SCAN": 1026.36, "HSE06": 1026.41, "PBEsol": 1026.28}, "shifts": [{"from": "the substrate's own line", "eV": {"r²SCAN": -0.21, "HSE06": -0.22, "PBEsol": -0.18}, "initial-state_part_in_r²SCAN_eV": -0.5, "final-state_part_in_r²SCAN_eV": 0.29}], "in_r²SCAN": {"bader_charge_without_and_with_the_hole_e": [0.99, 1.49], "correction_for_the_hole's_images_already_included_eV": 2.47}}, {"line": "S 2p3/2", "atom": "S3", "which_is": "surface S bonded to 2 H and Zn", "atoms_like_it_with_itself": 1, "bond_lengths_ang": {"H": [1.36, 1.39], "Zn": [2.43]}, "hydrogen_bonds": ["donated to S, 2.62 Å from the H", "donated to Cl, 2.11 Å from the H"], "height_over_the_clean_face's_outermost_heavy_atom_ang": 0.0, "binding_energy_eV": {"r²SCAN": 168.66, "HSE06": 168.72, "PBEsol": 168.53}, "shifts": [{"from": "the substrate's own line", "eV": {"r²SCAN": 2.29, "HSE06": 2.36, "PBEsol": 2.06}, "initial-state_part_in_r²SCAN_eV": 1.3, "final-state_part_in_r²SCAN_eV": 0.99}], "in_r²SCAN": {"bader_charge_without_and_with_the_hole_e": [-0.18, -0.19], "correction_for_the_hole's_images_already_included_eV": 2.6}}, {"line": "S 2p3/2", "atom": "S4", "which_is": "surface S bonded to 2 H", "atoms_like_it_with_itself": 1, "bond_lengths_ang": {"H": [1.35, 1.35]}, "hydrogen_bonds": ["donated to S, 2.64 Å from the H"], "height_over_the_clean_face's_outermost_heavy_atom_ang": 1.9, "binding_energy_eV": {"r²SCAN": 168.0, "HSE06": 168.03, "PBEsol": 167.91}, "shifts": [{"from": "the substrate's own line", "eV": {"r²SCAN": 1.63, "HSE06": 1.67, "PBEsol": 1.43}, "initial-state_part_in_r²SCAN_eV": -0.05, "final-state_part_in_r²SCAN_eV": 1.68}], "in_r²SCAN": {"bader_charge_without_and_with_the_hole_e": [-0.04, -0.05], "correction_for_the_hole's_images_already_included_eV": 2.95}}], "agreement_of_the_functionals": {"shifts_whose_sign_they_agree_on": 4, "shifts_whose_sign_they_disagree_on": 0, "their_mean_span": "0.17 eV, or 8% of the shifts' mean size"}, "clean_face's_top_atoms'_binding_energies_in_r²SCAN_eV": ["S bonded to 2 H and Zn, 0.1 Å deep: 168.48", "Zn bonded to 4 S, 2.0 Å deep: 1026.65", "S bonded to H and Zn, 0.0 Å deep: 166.49", "S bonded to H and 3 Zn, 2.2 Å deep: 167.68", "S bonded to 3 Zn, 1.9 Å deep: 166.10", "S bonded to 4 Zn, 3.8 Å deep: 166.49", "Zn bonded to 4 S, 3.9 Å deep: 1026.50"], "structure": {"about": "In Å, with z along the outward normal. The atoms with lines are numbered, and the rest of the species and the slab's nearest atoms follow.", "cell_ang": [[11.391, 0.0, 0.0], [0.0, 10.739, 0.0], [0.0, 0.0, 22.0]], "atoms": ["Cl1 0.00 0.00 0.00", "Zn2 -0.24 -1.47 -1.76", "S3 3.47 -0.24 0.16", "S4 -2.35 -2.36 2.13", "H -1.55 -1.31 1.85", "H -2.06 -2.92 0.94", "H 3.78 0.97 -0.38", "H 2.10 -0.04 0.20", "S 1.58 -2.87 -1.69", "S -2.17 -2.79 -1.69", "S -0.33 -0.06 -3.67", "Zn 3.30 -1.46 -1.93", "H 1.33 1.90 -0.97", "H -4.92 -0.59 0.74", "H -4.84 0.99 -0.46", "H -3.56 -4.40 -0.44", "S -3.95 0.09 0.09"]}, "run_times": ["the ground state of a slab in VASP, in PBEsol and then r²SCAN, with its answer to a field (80 atoms): 715 s on 16 vCPUs (AMD EPYC).", "the ground state of a slab in VASP, in PBEsol and then r²SCAN and then HSE06 (80 atoms): 1,037 s on 16 vCPUs (AMD EPYC).", "a core hole of a slab in VASP, in PBEsol and then r²SCAN, 4 runs (80 atoms): 277 to 361 s each on 16 vCPUs (AMD EPYC, Intel Xeon).", "a core hole of a slab in VASP, in PBEsol and then r²SCAN and then HSE06, 4 runs (80 atoms): 830 to 972 s each on 16 vCPUs (AMD EPYC, Intel Xeon)."]}